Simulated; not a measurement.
{"formula": "SrTiO3", "space_group": "P4mm", "property": "surface energy and band edges", "of": {"face": "(1 1 0)", "termination": "half a plane of O, with SrTiO at 1.38 Å beneath it as cut"}, "method": {"name": "r²SCAN on a slab, with HSE06 for the band edges that are marked so", "program": "dft", "known_error": "In our tests on ten faces, ionisation energies were on average 0.4 eV off in HSE06 and 0.8 in r²SCAN, and up to 1.1 and 1.7 too low (MgO), and seven faces' affinities 0.3 and 0.4 eV off on average, and up to 0.9 and 1.2; the surface energy is untested."}, "notes": ["Those differ slightly, which adds to the error of any difference between the runs, and can by itself fail a check.", "The cut leaves half of one plane on each side, and a face that ends in a whole plane can have very different values.", "The cut breaks 27.7 Sr–O (2.72 to 2.81 Å) and 9.2 Ti–O (1.95 Å) bonds per nm², for the two new faces together.", "The slab is bare and stoichiometric. A learned potential (PET-OMat) chose its cut and starting positions, from which r²SCAN relaxed it, with its middle held. A reconstruction may have been missed.", "The remaining notes are on the crystal's structure and ground state.", "The gap in r²SCAN is typically 20 to 30% too narrow, by our tests."], "caution": "Some of these results are doubtful; see the notes after them.", "structure": {"cell": {"a": 3.904, "c": 3.922}, "sites": [["Sr", "1a", 0, 0, 0], ["Ti", "1b", 0.5, 0.5, 0.4965], ["O", "1b", 0.5, 0.5, 0.0161], ["O", "2c", 0.5, 0, 0.516]], "relaxed_in": "r²SCAN", "starting_structure": "a calculated one from the Open Quantum Materials Database", "slab": {"atoms": 80, "thickness_A": 22.1, "surface_cell": {"a": 5.52, "b": 7.84, "gamma": 90.0}}}, "values": {"surface_energy_J_per_m2": 1.23, "ionisation_energy_eV": 6.33, "electron_affinity_eV": 4.05, "ionisation_energy_hse06_eV": 7.04, "electron_affinity_hse06_eV": 3.68, "gap_at_face_eV": 2.28, "tensile_surface_stress_averaged_over_directions_N_per_m": 0.1, "outer_atoms_move_out_from_slab_middle_A": {"O": -0.34}}, "measured": ["Measured on SrTiO3 (Pm-3m): electron affinity 3.9 eV.", "Measured on SrTiO3 (perovskite, Pm-3m): electron affinity 4.1 eV (single crystal).", "Measured on SrTiO3 (perovskite, Pm-3m): electron affinity 4.1 eV.", "Measured on SrTiO3 (cubic perovskite, Pm-3m): ionisation energy 7.5 eV ((001) face, photoelectron spectroscopy)."], "ground_state": {"method": "r²SCAN", "program": "dft", "energy_above_hull_meV_per_atom": 0, "magnetic_order": "none"}, "notes_on_the_results": {"notes": ["The surface stress isn't converged with thickness: a thinner slab gives -0.3 N/m."]}, "run_times": {"this_property": ["The learned potential PET-OMat, first guess at the structure, which DFT may not use (5 atoms): 7 s on 4 vCPUs (Intel Xeon).", "The learned potential PET-OMat, screening and relaxations of candidate slabs, 4 runs (at most 128 atoms): from 37 s (1 face) to 5.3 min (12 faces) on 16 vCPUs, summing to 7.5 min.", "r²SCAN relaxation in a fixed cell, 6 runs (cell with vacuum): from 15 s (20 atoms, 25 k-points, 6 steps) to 59 s (60 atoms, 15 k-points, 9 steps) on 16 vCPUs (AMD EPYC), summing to 3.9 min.", "r²SCAN single point, 7 runs (cell with vacuum): from 17 s (30 atoms, 36 k-points) to 94 s (40 atoms, 140 k-points) on 16 vCPUs, summing to 4.7 min.", "r²SCAN single point, 12 runs: from 5 s (5 atoms, 252 k-points) to 78 s (40 atoms, 18 k-points, cell with vacuum) on 4 vCPUs (AMD EPYC), summing to 5.5 min.", "r²SCAN single point with band energies, 3 runs (cell with vacuum): from 37 s (30 atoms, 36 k-points, bands at 39 k-points) to 83 s (80 atoms, 12 k-points, bands at 22 k-points) on 16 vCPUs (AMD EPYC), summing to 3.2 min.", "r²SCAN single point with band energies, 2 runs (5 atoms, bands at 1 k-point): 4 s (128 k-points) and 4 s (108 k-points) on 4 vCPUs (AMD EPYC).", "HSE06 single point with band energies (5 atoms, 128 k-points, bands at 2 k-points): 9 s on 16 vCPUs (AMD EPYC).", "HSE06 single point, 3 runs (cell with vacuum): from 92 s (20 atoms, 16 k-points) to 12 min (60 atoms, 6 k-points) on 16 vCPUs (AMD EPYC), summing to 20 min.", "r²SCAN single point (30 atoms, 36 k-points, cell with vacuum): 64 s on 4 vCPUs (AMD EPYC).", "r²SCAN single point (30 atoms, 196 k-points, cell with vacuum): 46 s on 16 vCPUs (AMD EPYC).", "Together these used 11 vCPU-hours.", "These runs were for 5 cuts of its faces together."]}}